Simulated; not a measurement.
{"formula": "CH3EuO7S", "space_group": "P4_3", "property": "refractive index and optical absorption", "method": {"name": "r²SCAN+rVV10 by independent particles, moved to HSE06's gap, without excitons, local fields, phonons or spin–orbit coupling", "program": "dft", "known_error": "We have no test on magnets, and in our tests on 54 other crystals with direct gaps over 1.2 eV, it missed the refractive index measured below the gap by 3% on average."}, "notes": ["Spin–orbit coupling, which is left out, splits a partly filled f shell, and may change the gap and this spectrum markedly.", "The onsets share the error of HSE06's gap. We have no test on trivalent europium, whose empty 4f level may set the gap, and in our tests on three chalcogenides of divalent europium, whose gaps start from 4f levels, HSE06 was 1 to 1.5 eV narrower than the measured gap.", "The remaining notes are on the crystal's structure and ground state.", "r²SCAN puts Eu's filled 4f levels too high, which narrows the gap of a compound of divalent Eu or closes it, and its volume can be 5% too small. It also binds trivalent Eu too weakly, by about 0.6 eV for each Eu atom beyond its usual error, in our test against measurement.", "Beside the open 4f shell of trivalent Ce, Eu or Yb, the gap in r²SCAN+rVV10 usually opens at the 4f levels, and was 4 to 8 times too narrow in our tests on five oxides.", "r²SCAN+rVV10 can choose the wrong magnetic order, or give one to a crystal that really has none."], "caution": "Some of these results are doubtful; see the notes after them.", "structure": {"cell": {"a": 6.905, "c": 11.47}, "sites": [["Eu", "4a", 0.1214, 0.3785, 0], ["H", "4a", 0.0463, 0.8725, 0.9568], ["H", "4a", 0.179, 0.6074, 0.7776], ["H", "4a", 0.3881, 0.5523, 0.8202], ["C", "4a", 0.1303, 0.8758, 0.0379], ["S", "4a", 0.2249, 0.386, 0.3114], ["O", "4a", 0.0371, 0.8221, 0.332], ["O", "4a", 0.096, 0.3852, 0.2095], ["O", "4a", 0.1101, 0.4222, 0.4172], ["O", "4a", 0.1741, 0.7183, 0.0865], ["O", "4a", 0.1986, 0.6799, 0.5769], ["O", "4a", 0.2572, 0.5832, 0.8466], ["O", "4a", 0.3746, 0.5404, 0.2982]], "relaxed_in": "r²SCAN+rVV10", "starting_structure": "a measured one from the Crystallography Open Database"}, "values": {"refractive_index_at_long_wavelengths": 1.75, "electronic_permittivity": 3.05, "refractive_index_at_589_nm": 1.86, "refractive_index_at_589_nm_by_polarisation": {"across c": 1.88, "along c": 1.82}, "birefringence_at_long_wavelengths": 0.045, "birefringence_at_589_nm": 0.061, "abbe_number": 4.4, "onset_of_direct_absorption_at_1_per_μm_eV": 2.84, "onset_above_band_gap_eV": 0.01, "onset_of_direct_absorption_at_10_per_μm_eV": 2.85, "direct_absorption_at_589_nm_per_μm": 0, "efficiency_of_an_ideal_solar_cell_0.5_μm_thick_by_direct_absorption_percent": 6.5}, "ground_state": {"method": "r²SCAN+rVV10", "program": "dft", "energy_above_hull_meV_per_atom": 43, "magnetic_order": "ferromagnetic"}, "notes_on_the_results": {"notes": ["Every transition is moved up by 2.40 eV, which makes the least direct gap 2.84 eV, as in HSE06. That is also its band gap, to within 0.02 eV.", "The transition across r²SCAN+rVV10's least direct gap, at X, is forbidden or nearly so: its Kane energy 2|p|²/m is under 0.01 eV. No transition at that point up to 3.0 eV higher has a mean Kane energy of 1 eV. But absorption is strong just above that gap, so the transition across the least direct gap doesn't describe the edge.", "Up to 10 eV, the mean ε₂, smoothed by 0.1 eV, has a peak of 4.0 at 3.0 eV.", "Sunlight (AM1.5G) offers 2.9 mA/cm² above the band gap of 2.83 eV, of which a film 500 nm thick on a mirror, with no reflection at its front, absorbs 2.8. With only the radiative loss of a perfect absorber with that gap, a film's efficiency would be 6.5%. That is as uncertain as the absorption near the edge.", "The shift exceeds the gap that it corrects, so the strength of the absorption near the edge is uncertain. Where that absorption is strong, the index is uncertain too, even at long wavelengths. In a magnet one shift for all transitions is crude, and those within an ion's own shell, which colour many such crystals, are missing. r²SCAN+rVV10 misplaces the f levels of Eu, so the transitions from or to them are unreliable.", "The remaining notes are on the crystal's structure and ground state.", "Its Eu has a moment of about 6 μB, which marks it as trivalent, or nearly so. The real trivalent ion has no moment in its ground state, since its orbital moment, which is left out here, cancels its spin. r²SCAN+rVV10 also puts its one empty majority-spin 4f level at or just above the Fermi level, which closes any real gap or makes it far too narrow."]}, "run_times": {"this_property": ["HSE06 single point with band energies (52 atoms, 18 k-points, bands at 6 k-points, spin-polarised): 2.0 min on 32 vCPUs (AMD EPYC).", "r²SCAN+rVV10 single point with independent-particle optics (52 atoms, 96 k-points, 48-point k-mesh for the optics, 334 bands, k·p interpolation between the k-points, spin-polarised): 2.6 min on 16 vCPUs (AMD EPYC).", "r²SCAN+rVV10 single point with independent-particle optics (52 atoms, 96 k-points, 1 k-point for the optics, 106 empty bands, spin-polarised): 5.5 min on 16 vCPUs (AMD EPYC).", "Together these used 3.2 vCPU-hours."]}}